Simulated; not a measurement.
{"formula": "InBr3", "space_group": "C2/m", "property": "relaxed structure and ground state", "method": {"name": "r²SCAN0", "program": "dft", "in_general": "The crystal is relaxed with density functional theory in a plane-wave PAW code, using r²SCAN0, a hybrid of r²SCAN with a quarter of exact exchange, with spin. DFT starts from a learned potential's guess (PET-MAD or PET-OMat) where that lies near the starting structure, and from the starting structure too where the guess goes far. A few collinear magnetic orders are tried wherever a moment survives, and the relaxation keeps the starting symmetry unless such an order lowers it. All this is at 0 K, for perfectly ordered crystals, without zero-point energy, spin–orbit coupling, a Hubbard U or long-range dispersion forces. Here r²SCAN relaxes each crystal first and searches its magnetic orders. r²SCAN0 then relaxes it again on a coarser k-mesh, and its energy is corrected to the usual mesh by the change that r²SCAN shows between the two. In HSE06, where we tested it, that leaves an error of about 2 meV per atom in an insulator, and up to 20 in a metal. Where both functionals give a crystal no moments and a gap of over 0.15 eV, and r²SCAN shows that the coarser mesh displaces its structure, that is corrected in the same way.", "caveats": ["Here k is in the reciprocal axes of the conventional cell. r²SCAN0 is meant for wide gaps. In our tests, those that it put under 5 eV were 0.8 eV too wide on average."]}, "values": {"volume_Å3_per_atom": 32.86, "density_g_per_cm3": 4.48, "formation_energy_eV_per_atom": -1.093, "band_gap_eV": 4.95, "least_direct_gap_eV": 5.08, "magnetic_order": "none"}, "structure": {"cell": {"a": 6.784, "b": 11.738, "c": 6.935, "beta": 107.82}, "sites": [["In", "4g", 0, 0.1666, 0], ["Br", "4i", 0.2183, 0, 0.2343], ["Br", "8j", 0.2504, 0.1766, 0.7674]], "relaxed_in": "r²SCAN0", "starting_structure": "a measured one from the Crystallography Open Database", "before_relaxation": {"space_group": "C2/m", "cell": {"a": 6.646, "b": 11.641, "c": 6.633, "beta": 108.99}, "sites": [["In", "4g", 0, 0.1666, 0], ["Br", "4i", 0.2309, 0, 0.2462], ["Br", "8j", 0.2466, 0.1746, 0.7579]]}}, "measured": ["Measured at an unlisted temperature: a = 6.646 Å, b = 11.641 Å, c = 6.633 Å and β = 108.99° (Staffel and Meyer, Zeitschrift für anorganische und allgemeine Chemie 563, 27, 1988; COD 1539511). The relaxed volume is 8.3% larger. In the measured cell, the relaxed fractional coordinates put every atom within 0.10 Å of its measured place."], "notes_on_the_results": {"notes": ["Relaxed InBr₃: space group C2/m, 8 atoms in the primitive cell, 32.86 Å³ per atom, 4.48 g/cm³", "Neighbours: In has 6 Br at 2.68 Å [InBr₆ octahedron, angles 86 to 94°]. Br1 has 2 In at 2.68 Å (94° apart). Br2 has 2 In at 2.68 Å (94° apart). The shortest In–In distance is 3.91 Å.", "The strongest bonds, judged by their lengths, form layers, and the shortest contact between those is Br–Br at 4.09 Å.", "Formation energy: −1.093 eV per atom, from tetragonal In (space group I4/mmm) and solid Br₂ (space group Cmce).", "Magnetism: no moments.", "r²SCAN had relaxed the crystal to 33.11 Å³ per atom.", "Band gap (r²SCAN0): 4.95 eV, indirect, from the zone-boundary point k = (0, 1, 0) to Γ. The least direct gap is 5.08 eV, at Γ. On this structure r²SCAN's gap is 3.27 eV, and its least direct gap is 3.42 eV. Here k is in the reciprocal axes of the conventional cell. r²SCAN0 is meant for wide gaps. In our tests, those that it put under 5 eV were 0.8 eV too wide on average."]}, "run_times": {"this_calculation": ["r²SCAN single point, 3 runs (8 atoms): from 5 s (18 k-points) to 15 s (32 k-points, spin-polarised) on 4 vCPUs (AMD EPYC), summing to 31 s.", "r²SCAN relaxation (8 atoms, 32 k-points, 6 steps): 19 s on 4 vCPUs (AMD EPYC).", "r²SCAN relaxation (8 atoms, 160 k-points, 2 steps): 6 s on 16 vCPUs (Intel Xeon).", "r²SCAN0 relaxation (8 atoms, 18 k-points, 5 steps): 16 s on 16 vCPUs (AMD EPYC).", "r²SCAN single point with band energies, 2 runs (8 atoms, 32 k-points): 5 s (bands at 10 k-points) and 20 s (bands at 68 k-points) on 4 vCPUs.", "r²SCAN0 single point with band energies (8 atoms, 3×3×3 k-mesh, bands at 4 k-points): 12 s on 16 vCPUs (Intel Xeon).", "Together these used 14 vCPU-minutes."]}}